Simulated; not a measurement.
{"material": "amorphous SiO₂/largely crystalline HfO₂ with an oxide layer of 75% Pa and 25% Ga", "family": "dipole layers between amorphous silica and largely crystalline hafnia", "design": {"dopant": "Pa", "codopant": "Ga", "share": 25}, "added_cations_1e14_per_cm2": {"Ga": 1.81, "Pa": 5.44}, "method": "Learned potentials made this structure. NEP89 quenched the two films, and PET-MAD relaxed them, and then, with every mass set to 25 u, melted the middle of the stack at 5000 K, held it at 3200 K for 4.5 ps, cooled it to 1400 K in 9 ps and then to 100 K, and relaxed it. r²SCAN at 500 eV (PAW, Γ point, dipole correction) then relaxed it for up to 12 steps, towards 0.12 eV/Å. Atoms tagged 0 stayed where the potentials put them, and those tagged 2 moved as one body. The undoped stacks' and crystalline oxides' values were calculated beforehand in the DFT code, with the same PAW files. A threshold shift is the vacuum step of a blank, which is the same stack with a layer of HfO₂, less this stack's.", "check_against_measurements": "This method missed its check: for six elements, differences between mean shifts were 0.32 V off, where 0.25 was allowed and predicting no change gives 0.44. That supports a large change's direction, and not its size. The other quantities are unchecked. No measured shift was compared for Ga. No measured shift was compared for Pa.", "limits": "There is no silicon channel, gate metal or fixed charge, and the layer was put at the interface by hand. The potentials have no explicit long-range electrostatics. PET-MAD's energies favour large dipoles more than r²SCAN's do, so it probably exaggerates differences between layers. The slab's free faces can set its gap. The melt's height is fixed by an assumed volume for each oxide, which the added thickness mostly repeats.", "note": "This is one small glass. Its step scatters from glass to glass by 0.6 to 1.2 V, depending on the layer, so only the mean of many is a prediction. A state's shares are as the DFT code divides it among the atoms, and another division would give other shares.", "zero_of_the_shifts": "The blank only adds HfO₂ to HfO₂, which should shift nothing, yet its vacuum step lies 0.26 ± 0.05 V from that of the stack with no layer, for an unknown cause. So the zero of these shifts is unsure by about that much, and those from the blank were mostly more negative than the measured ones. This layer's mean shift is negative from the blank and positive from the stack with no layer, so the calculation doesn't show which way it moves a threshold.", "threshold_shift_of_all_cells_V": {"mean": -0.136, "standard_error": 0.065, "cells": 128, "mean_from_the_stack_with_no_layer": 0.129}, "r2SCAN": {"vacuum_step_hafnia_less_silica_eV": -2.11, "slab_gap_eV": 2.505, "highest_filled_state_shares": {"O": 0.78, "Si": 0.01, "Hf": 0.01, "Pa": 0.21, "Ga": 0.0}, "lowest_empty_state_shares": {"O": 0.12, "Si": 0.0, "Hf": 0.01, "Pa": 0.86, "Ga": 0.0}, "threshold_shift_V": 0.695, "largest_force_left_eV_per_angstrom": 0.077, "dopants": {"Ga": {"effective_coordination_number": 3.73, "oxygen_bond_angstrom": 1.84, "share_of_its_oxygens_on_Si": 0.62, "share_of_its_oxygens_on_Hf": 0.12}, "Pa": {"effective_coordination_number": 4.97, "oxygen_bond_angstrom": 2.14, "share_of_its_oxygens_on_Si": 0.15, "share_of_its_oxygens_on_Hf": 0.69}}, "Si_O_Si_bridges": 43, "oxygens_on_one_Si": 10, "O_O_bonds": 0}, "structure_from_the_learned_potentials": {"cell_angstrom": [10.5, 10.5, 30.0], "elements": "O O O O O Si Si O Si Si Si O Si Si O O O Si O Si Si O O Si Si Si O O O O O Si O O O O O O O O Si O O O Si O O O O O O O O Si O O O Si Si O Si Si Si O Si O Si O O O O O Hf O O O Hf O Hf O O O O O O O Hf O O O Hf Hf O O O O Hf O O O O O O Hf Hf O Hf O Hf O O Hf O O Hf Hf O O Hf O Hf O Hf O Hf O Hf O O Hf O Hf O O Hf O O O O O O O Hf Hf O O Pa O O O O O O O O Pa O O O Ga O Ga Pa O O Pa O Pa Pa O", "tags": "10101100000011110010110100110001001100111010000101011100101101001011011021122222121211221221222121211111111222211122211221121112221212122121121111111111111111111111111111", "positions_angstrom": [[9.007, 7.676, 10.716], [6.463, 9.793, 5.456], [8.278, 5.874, 12.455], [7.145, 3.904, 5.837], [5.752, 4.776, 12.437], [9.227, 0.927, 9.187], [5.062, 9.721, 6.294], [4.737, 3.018, 6.38], [2.286, 0.317, 6.374], [1.471, 7.931, 7.643], [6.609, 5.971, 8.729], [3.157, 4.156, 8.11], [6.607, 2.072, 15.025], [9.522, 6.25, 11.318], [1.298, 8.078, 9.249], [6.128, 3.334, 15.95], [5.326, 6.929, 8.355], [5.747, 4.28, 6.572], [8.07, 1.608, 15.587], [3.699, 2.698, 7.57], [9.23, 9.198, 11.311], [6.71, 5.921, 14.725], [3.79, 0.089, 5.738], [5.473, 3.179, 12.638], [8.681, 3.822, 6.405], [6.807, 9.943, 8.724], [9.657, 10.174, 10.1], [5.067, 9.763, 12.279], [4.597, 8.189, 6.185], [6.177, 4.528, 8.123], [0.676, 4.201, 8.749], [3.877, 2.017, 10.267], [8.748, 3.639, 8.025], [8.982, 10.395, 5.517], [0.48, 6.499, 11.922], [6.79, 5.806, 10.3], [1.889, 9.407, 7.086], [8.011, 6.479, 8.009], [9.65, 2.304, 9.954], [7.586, 0.819, 9.112], [2.199, 4.366, 9.415], [4.516, 2.015, 8.789], [5.089, 2.439, 11.275], [9.978, 0.842, 7.733], [9.97, 1.032, 6.118], [5.452, 10.163, 7.833], [8.366, 7.775, 5.694], [2.614, 3.045, 10.35], [2.732, 6.909, 7.391], [3.088, 0.629, 13.187], [0.962, 0.732, 5.51], [6.525, 4.119, 18.879], [3.392, 0.503, 10.606], [3.443, 10.087, 11.934], [9.45, 2.54, 5.758], [2.49, 1.681, 7.247], [6.122, 7.458, 12.151], [7.912, 9.303, 6.035], [6.349, 8.98, 11.605], [6.316, 9.07, 9.989], [9.066, 6.73, 6.749], [6.682, 5.972, 11.887], [4.341, 6.862, 7.045], [4.889, 5.607, 6.14], [2.937, 2.081, 14.003], [9.337, 5.275, 6.067], [9.729, 3.789, 9.297], [7.785, 9.609, 11.984], [0.046, 7.358, 7.079], [2.521, 5.691, 10.238], [9.361, 4.96, 10.352], [7.828, 9.237, 7.669], [9.502, 9.35, 23.004], [1.514, 5.964, 20.502], [7.102, 1.539, 18.46], [0.115, 0.6, 22.724], [6.834, 7.6, 24.095], [5.682, 2.35, 24.534], [4.243, 2.348, 23.014], [2.874, 9.342, 24.476], [2.596, 9.302, 15.878], [0.43, 5.85, 24.54], [0.914, 5.358, 17.265], [5.683, 5.853, 24.534], [0.067, 9.524, 16.795], [3.677, 2.297, 20.803], [6.835, 4.101, 24.1], [2.873, 5.845, 24.488], [4.079, 9.299, 20.793], [0.116, 4.098, 22.727], [9.5, 2.35, 23.007], [2.652, 7.594, 20.413], [2.837, 0.598, 22.529], [5.363, 4.098, 22.718], [2.874, 2.341, 24.493], [1.778, 0.399, 18.547], [9.501, 5.85, 23.003], [1.061, 3.69, 19.544], [0.431, 2.348, 24.544], [4.008, 7.524, 18.913], [6.907, 8.972, 14.594], [4.486, 0.588, 18.982], [9.316, 7.481, 14.642], [5.338, 2.463, 19.237], [0.098, 5.446, 19.115], [9.291, 5.704, 20.837], [5.331, 9.12, 18.952], [5.364, 7.596, 22.709], [4.246, 5.846, 23.013], [2.84, 7.586, 22.528], [8.122, 2.354, 24.472], [7.96, 7.567, 20.35], [2.937, 1.772, 15.597], [0.318, 2.344, 16.674], [1.583, 7.596, 24.113], [1.581, 4.095, 24.12], [8.091, 4.1, 22.515], [9.137, 2.409, 20.904], [5.369, 5.796, 19.211], [8.09, 0.604, 22.515], [6.831, 0.601, 24.097], [1.545, 9.331, 20.615], [2.902, 0.417, 20.29], [8.122, 9.351, 24.465], [2.676, 4.181, 20.441], [6.535, 2.331, 20.8], [8.012, 0.753, 20.376], [2.838, 4.088, 22.536], [0.432, 9.348, 24.541], [4.247, 9.346, 23.006], [6.868, 9.555, 20.197], [1.583, 0.596, 24.115], [9.391, 0.639, 18.804], [0.118, 7.601, 22.719], [7.903, 4.088, 20.442], [5.683, 9.35, 24.527], [8.123, 5.854, 24.467], [5.08, 9.088, 17.009], [8.093, 7.598, 22.512], [6.79, 5.844, 20.731], [4.975, 5.906, 17.195], [5.361, 0.6, 22.712], [5.167, 5.055, 15.494], [1.608, 0.585, 16.458], [1.577, 7.697, 18.489], [9.065, 4.116, 18.654], [0.094, 9.286, 18.897], [2.669, 8.679, 11.862], [4.028, 5.881, 20.874], [9.273, 9.37, 20.847], [6.579, 7.468, 18.867], [1.408, 6.911, 15.131], [4.22, 7.154, 15.005], [1.641, 3.037, 13.762], [4.207, 3.094, 13.658], [8.836, 2.337, 17.389], [3.074, 4.811, 15.672], [0.654, 0.337, 14.688], [9.502, 4.554, 15.078], [8.449, 5.914, 14.472], [9.42, 7.402, 18.935], [1.815, 7.307, 10.803], [2.872, 7.19, 16.606], [5.541, 0.889, 15.119], [4.026, 4.071, 18.976], [0.25, 8.854, 14.519], [6.729, 2.557, 13.446], [5.112, 9.298, 14.902], [1.058, 4.373, 15.382], [10.339, 9.261, 12.448]]}, "structure_after_r2SCAN": {"cell_angstrom": [10.5, 10.5, 30.0], "elements": "O O O O O Si Si O Si Si Si O Si Si O O O Si O Si Si O O Si Si Si O O O O O Si O O O O O O O O Si O O O Si O O O O O O O O Si O O O Si Si O Si Si Si O Si O Si O O O O O Hf O O O Hf O Hf O O O O O O O Hf O O O Hf Hf O O O O Hf O O O O O O Hf Hf O Hf O Hf O O Hf O O Hf Hf O O Hf O Hf O Hf O Hf O Hf O O Hf O Hf O O Hf O O O O O O O Hf Hf O O Pa O O O O O O O O Pa O O O Ga O Ga Pa O O Pa O Pa Pa O", "tags": "10101100000011110010110100110001001100111010000101011100101101001011011021122222121211221221222121211111111222211122211221121112221212122121121111111111111111111111111111", "positions_angstrom": [[8.99, 7.648, 10.696], [6.463, 9.793, 5.456], [8.261, 5.848, 12.454], [7.145, 3.904, 5.837], [5.761, 4.678, 12.424], [9.234, 0.912, 9.193], [5.062, 9.721, 6.294], [4.737, 3.018, 6.38], [2.286, 0.317, 6.374], [1.471, 7.931, 7.643], [6.609, 5.971, 8.729], [3.157, 4.156, 8.11], [6.647, 1.866, 14.948], [9.503, 6.235, 11.317], [1.298, 8.071, 9.254], [6.083, 3.037, 15.934], [5.326, 6.929, 8.355], [5.747, 4.28, 6.572], [8.124, 1.479, 15.53], [3.699, 2.698, 7.57], [9.194, 9.168, 11.31], [6.764, 5.608, 14.81], [3.79, 0.089, 5.738], [5.499, 3.075, 12.626], [8.681, 3.822, 6.405], [6.807, 9.943, 8.724], [9.651, 10.157, 10.124], [5.038, 9.65, 12.227], [4.597, 8.189, 6.185], [6.177, 4.528, 8.123], [0.676, 4.201, 8.749], [3.843, 1.96, 10.247], [8.748, 3.639, 8.025], [8.982, 10.395, 5.517], [0.451, 6.518, 11.956], [6.821, 5.724, 10.284], [1.889, 9.407, 7.086], [8.011, 6.479, 8.009], [9.659, 2.291, 9.954], [7.589, 0.811, 9.13], [2.193, 4.332, 9.411], [4.516, 2.015, 8.789], [5.04, 2.338, 11.294], [9.978, 0.842, 7.733], [9.97, 1.032, 6.118], [5.452, 10.163, 7.833], [8.366, 7.775, 5.694], [2.589, 2.994, 10.333], [2.732, 6.909, 7.391], [3.155, 0.529, 13.157], [0.962, 0.732, 5.51], [6.533, 3.736, 18.864], [3.366, 0.434, 10.569], [3.443, 10.014, 11.89], [9.45, 2.54, 5.758], [2.49, 1.681, 7.247], [6.073, 7.359, 12.076], [7.912, 9.303, 6.035], [6.333, 8.892, 11.573], [6.324, 9.025, 9.961], [9.066, 6.73, 6.749], [6.677, 5.888, 11.858], [4.341, 6.862, 7.045], [4.889, 5.607, 6.14], [3.022, 1.906, 14.041], [9.337, 5.275, 6.067], [9.732, 3.773, 9.294], [7.746, 9.553, 11.974], [0.046, 7.358, 7.079], [2.495, 5.642, 10.271], [9.385, 4.937, 10.371], [7.828, 9.237, 7.669], [9.512, 8.956, 22.961], [1.536, 5.595, 20.46], [7.159, 1.179, 18.431], [0.125, 0.206, 22.682], [6.844, 7.205, 24.052], [5.692, 1.956, 24.492], [4.253, 1.954, 22.972], [2.884, 8.947, 24.434], [2.726, 8.959, 15.877], [0.44, 5.456, 24.497], [1.064, 5.098, 17.292], [5.693, 5.459, 24.492], [0.205, 9.208, 16.755], [3.708, 1.914, 20.77], [6.844, 3.706, 24.057], [2.883, 5.45, 24.445], [4.104, 8.905, 20.754], [0.126, 3.704, 22.685], [9.509, 1.956, 22.964], [2.685, 7.228, 20.368], [2.847, 0.204, 22.486], [5.372, 3.704, 22.676], [2.884, 1.946, 24.45], [1.804, 0.066, 18.541], [9.511, 5.456, 22.96], [1.075, 3.315, 19.512], [0.44, 1.953, 24.501], [4.033, 7.169, 18.837], [6.764, 8.556, 14.447], [4.523, 0.202, 18.96], [9.345, 7.44, 14.635], [5.359, 2.079, 19.213], [0.116, 5.068, 19.092], [9.308, 5.315, 20.8], [5.375, 8.739, 18.899], [5.374, 7.202, 22.666], [4.255, 5.452, 22.971], [2.85, 7.192, 22.486], [8.131, 1.96, 24.429], [7.987, 7.172, 20.3], [3.044, 1.48, 15.608], [0.343, 2.012, 16.628], [1.592, 7.201, 24.071], [1.591, 3.701, 24.077], [8.1, 3.706, 22.472], [9.154, 2.015, 20.846], [5.389, 5.408, 19.165], [8.1, 0.21, 22.472], [6.841, 0.206, 24.055], [1.564, 8.962, 20.564], [2.936, 0.038, 20.258], [8.131, 8.956, 24.422], [2.692, 3.801, 20.404], [6.55, 1.925, 20.772], [8.03, 0.357, 20.352], [2.848, 3.694, 22.493], [0.441, 8.954, 24.499], [4.257, 8.952, 22.963], [6.9, 9.156, 20.152], [1.593, 0.202, 24.073], [9.424, 0.259, 18.763], [0.128, 7.206, 22.677], [7.92, 3.709, 20.403], [5.692, 8.956, 24.485], [8.132, 5.46, 24.424], [5.259, 8.837, 16.959], [8.102, 7.204, 22.47], [6.81, 5.463, 20.69], [4.894, 5.508, 17.162], [5.37, 0.206, 22.67], [5.16, 4.747, 15.406], [1.685, 0.287, 16.444], [1.62, 7.38, 18.489], [9.082, 3.762, 18.594], [0.135, 8.914, 18.848], [2.609, 8.627, 11.9], [4.048, 5.507, 20.817], [9.3, 8.986, 20.776], [6.605, 7.07, 18.817], [1.412, 6.578, 15.13], [4.248, 6.862, 15.044], [1.696, 2.806, 13.811], [4.274, 2.983, 13.722], [8.899, 1.915, 17.414], [3.036, 4.587, 15.602], [0.835, -0.007, 14.651], [9.58, 4.528, 14.965], [8.454, 5.896, 14.47], [9.466, 7.022, 18.906], [1.794, 7.261, 10.781], [2.919, 6.798, 16.634], [5.657, 0.616, 14.949], [4.034, 3.672, 18.941], [0.497, 8.53, 14.363], [6.77, 2.446, 13.398], [5.053, 9.056, 14.876], [1.04, 4.137, 15.375], [10.272, 9.184, 12.484]]}, "run_times": ["melt and quench of 2 cells with the learned potential PET-MAD, 64 runs (170 atoms): 2,707 to 6,638 s each on 4 vCPUs (AMD EPYC, Intel Xeon).", "r²SCAN relaxation, 128 runs (170 atoms): 291 to 1,567 s each on 16 vCPUs (AMD EPYC, Intel Xeon).", "HSE06 single point, 4 runs (170 atoms): 476 to 1,054 s each on 16 vCPUs (AMD EPYC, Intel Xeon)."]}